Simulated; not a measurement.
{"formula": "CsNa2Y2(BO3)(PO4)2", "space_group": "Cmcm", "property": "electric field gradients and quadrupole couplings", "method": {"name": "r²SCAN", "program": "dft", "known_error": "In our tests on 74 crystals, 83 quadrupole couplings of various elements lay typically 10% from the measured ones, and within 25% four times in five, though small ones can be far off."}, "notes": ["The gradients are for atoms at rest. Vzz is the tensor's principal value of largest size. A coupling is the size of eQVzz/h, for the isotope's tabulated quadrupole moment Q (Stone, IAEA, INDC(NDS)-0833, 2021). A site's number counts its element's sites in the structure's order.", "The remaining notes are on the crystal's structure and ground state.", "The gap in r²SCAN is typically 20 to 30% too narrow, by our tests."], "caution": "Some of these results are doubtful; see the notes after them.", "structure": {"cell": {"a": 6.96, "b": 14.947, "c": 10.614}, "sites": [["Cs", "4c", 0, 0.0186, 0.25], ["Na", "8g", 0.2422, 0.2594, 0.25], ["Y", "8f", 0, 0.3812, 0.0301], ["B", "4c", 0, 0.4827, 0.25], ["P", "8f", 0, 0.1839, 0.525], ["O", "4c", 0, 0.3896, 0.25], ["O", "8f", 0, 0.2244, 0.1084], ["O", "8f", 0, 0.266, 0.6143], ["O", "8f", 0, 0.4765, 0.6341], ["O", "16h", 0.1792, 0.1266, 0.5498]], "relaxed_in": "r²SCAN", "starting_structure": "a calculated one from the Open Quantum Materials Database"}, "values": {"sites": {"Cs": {"Vzz_1e21_V_per_m2": 5.11, "asymmetry": 0.36, "isotope": "133Cs", "quadrupole_coupling_size_MHz": 0.424, "highest_NQR_line_MHz": 0.09}, "Na": {"Vzz_1e21_V_per_m2": 1.92, "asymmetry": 0.48, "isotope": "23Na", "quadrupole_coupling_size_MHz": 4.83, "highest_NQR_line_MHz": 2.51}, "Y": {"Vzz_1e21_V_per_m2": 3.01, "asymmetry": 0.4}, "B": {"Vzz_1e21_V_per_m2": 2.59, "asymmetry": 0.05, "Vzz_axis": "along a", "isotope": "11B", "quadrupole_coupling_size_MHz": 2.54, "highest_NQR_line_MHz": 1.27}, "P": {"Vzz_1e21_V_per_m2": 0.68, "asymmetry": 0.84}, "O1": {"Vzz_1e21_V_per_m2": 3.89, "asymmetry": 0.81, "isotope": "17O", "quadrupole_coupling_size_MHz": 2.41, "highest_NQR_line_MHz": 0.656}, "O2": {"Vzz_1e21_V_per_m2": 7.34, "asymmetry": 0.22, "isotope": "17O", "quadrupole_coupling_size_MHz": 4.55, "highest_NQR_line_MHz": 1.35}, "O3": {"Vzz_1e21_V_per_m2": 7.55, "asymmetry": 0.01, "isotope": "17O", "quadrupole_coupling_size_MHz": 4.67, "highest_NQR_line_MHz": 1.4}, "O4": {"Vzz_1e21_V_per_m2": -5.37, "asymmetry": 0.93, "isotope": "17O", "quadrupole_coupling_size_MHz": 3.32, "highest_NQR_line_MHz": 0.889}, "O5": {"Vzz_1e21_V_per_m2": 8.12, "asymmetry": 0.14, "isotope": "17O", "quadrupole_coupling_size_MHz": 5.03, "highest_NQR_line_MHz": 1.5}}}, "ground_state": {"method": "r²SCAN", "program": "dft", "energy_above_hull_meV_per_atom": 0, "magnetic_order": "none"}, "notes_on_the_results": {"notes": ["By Löwdin's projections, B's p orbital along the axis of Vzz holds 0.56 electrons, and the two across it 0.64 each on average. These counts move charge from anions to cations, so they compare only between sites with like neighbours, and to about 0.03 electron. In our tests an imbalance of under 0.2 electron followed the gradient poorly.", "Where the asymmetry is near 1, Vzz's sign and axis say little."]}, "run_times": {"this_property": ["r²SCAN single point with electric field gradients (38 atoms, 72 k-points): 16 s on 16 vCPUs (Intel Xeon).", "r²SCAN single point (38 atoms, 72 k-points): 15 s on 16 vCPUs (Intel Xeon).", "Together these used 8.3 vCPU-minutes."]}}